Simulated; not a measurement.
{"material": "A free film of monoclinic (P2₁/c) Hf0.5Zr0.5O2 with (-101) faces, 7 layers of cations thick, at its crystal's own lattice, bare", "series": ["A free film of monoclinic (P2₁/c) Hf0.5Zr0.5O2 with (-101) faces, at its crystal's own lattice, bare. What changes is the thickness.", "A free film of a compound in the phase monoclinic (P2₁/c) with (-101) faces, 7 layers of cations thick, at its crystal's own lattice, bare. What changes is the compound.", "A free film of Hf0.5Zr0.5O2 with faces that come from the fluorite cube's {110}, 7 layers of cations thick, at its crystal's own lattice, bare. What changes is the phase and its face."], "method": "Plane-wave PAW DFT in VASP 6.6.1, with static nuclei and a 600 eV cutoff, on a neutral periodic film of Zr7Hf7O28 with 14 Å of vacuum and a dipole correction. It was cut from the crystal's r²SCAN+rVV10 structure (indexed on a cell of 5.107, 5.209 and 5.268 Å at 90.0°, 99.2° and 90.0°), with a face of 5.209 × 6.726 Å at 90.0°. Hf and Zr fill alternate planes, which cross the film. Energies are on a 2×1 k-mesh that is shifted off Γ. Levels are on a 2×2 one with Γ, which can miss a band's edge, and so are HSE06's energies, as differences from r²SCAN+rVV10's. One-shot HSE06 is HSE06's energy and levels on r²SCAN+rVV10's orbitals, without self-consistency. There is no vibrational energy, substrate or electrode. The learned potential PET-MAD, with an electrostatic term of ours, relaxed 454 arrangements of a face on 1 cut between the layers of cations, with the inside held, and then 10 whole films. It also relaxed 6 starts made from the forms that like films take at another thickness or strain, in a smaller cell or in a like compound, or from its own with Hf and Zr exchanged. With steps from PET-MAD, r²SCAN+rVV10 relaxed 1 structure. No larger cell was searched, and no other phase unless this film or a like one fell into it. Every atom was free, with no symmetry. The other functionals' values are single points on that structure and on its crystal's. By our own marks, a film keeps its phase if at most a twentieth of its middle layers' bonds break, as few are new, and as vectors they lie within 0.42 Å of the crystal's on average. A bond that moves by over 1.2 Å counts as broken.", "known_errors": ["r²SCAN+rVV10's bare surface energies, as means over Wulff shapes, against 17 measured on oxides, nearly all by calorimetry on powders: 28% off on average (our mark is 25%), and 7 are too large in size; the changes between them are 79% off (mark 50%), and 37 of 49 go the right way. This missed our marks. The measurements disagree too: monoclinic ZrO2 has 3.45 J/m² by its heat of solution (Radha et al., 2009), and 1.93 by that of adsorbing water (Drazin and Castro, 2015).", "r²SCAN+rVV10's shifts of the outer atoms, against 18 from diffraction on TiO2, Al2O3, MgO and ZnO: 64% off on average (our mark is 40%), and 12 are too large in size; 16 of 18 have the right sign. This missed our marks.", "The crystals' ionisation energies in HSE06, one-shot or self-consistent, against 9 from photoemission on oxides and GaN: 7% off on average (our mark is 10%), and 3 are too large in size; the changes between them are 71% off (mark 50%), and 24 of 27 go the right way. This missed our marks.", "A search with twice the effort, from another seed, found a lower form, by over 0.02 J/m², in 0 of 40 bare films that keep their phase. The largest gain was 0.00 J/m², or 0% of their mean surface energy.", "The records give the forms so found, but a film with no such start may have missed as much.", "In PBEsol, Quantum ESPRESSO's energies for each area differ from VASP's by 1.1% on average, in 82 of our bare films.", "On average over the 306 of our bare Hf0.5Zr0.5O2 films that had both, one-shot HSE06 differs from self-consistent HSE06 by 0.2% in the energy for each area, +0.05 eV (+0.6%) in the ionisation energy and +0.13 eV (+2.4%) in the gap."], "thickness_at_the_crystal's_density_nm": 1.38, "r²SCAN+rVV10_phase": "Of the 64 bonds that its middle has as cut, it has broken 0, and it has made 0 new. As vectors they lie 0.21 Å from the crystal's. The coordination there is 6.9. So it keeps its phase.", "energies": {"about": "The film's energy over that of its crystal, for the area of its two faces, so it's their mean.", "surface_energy_J_per_m2": {"r²SCAN+rVV10": 1.729, "r²SCAN": 1.536, "PBEsol": 1.401, "LDA": 1.569, "one-shot HSE06": 1.421, "HSE06": 1.418, "spread_as_percent_of_the_main_value": 19}, "the_compound's_usual_phase": "monoclinic (P2₁/c)", "the_film's_energy_over_that_phase's_crystal_meV_per_cation": {"r²SCAN+rVV10": 540.3, "r²SCAN": 479.7, "PBEsol": 437.8, "LDA": 490.2, "one-shot HSE06": 443.9, "HSE06": 443.1}}, "r²SCAN+rVV10_stress": {"about": "The film's stress beyond its crystal's, as the mean of its two faces. It's positive where a face would shrink, and x is along the cell's first axis.", "surface_stress_N_per_m": {"xx": -3.85, "yy": 1.44, "xy": 0.19}}, "levels_eV": {"the_top's_vacuum_over_the_bottom's": {"r²SCAN+rVV10": -0.02, "r²SCAN": -0.02, "PBEsol": -0.02, "LDA": -0.01, "HSE06": -0.01}, "about_the_edges": "Against the vacuum beside each face. The film's own edges are its last filled and first empty levels, wherever in the film they lie. The crystal's edges are those of the bulk, placed by the mean potential at the middle layers' cations, so they leave out surface states and confinement.", "the_film's_own_edges": {"r²SCAN+rVV10": {"top": {"ionisation_energy": 6.74, "electron_affinity": 2.26}, "bottom": {"ionisation_energy": 6.75, "electron_affinity": 2.28}, "gap": 4.48}, "one-shot HSE06": {"top": {"ionisation_energy": 7.49, "electron_affinity": 1.79}, "bottom": {"ionisation_energy": 7.5, "electron_affinity": 1.81}, "gap": 5.7}, "HSE06": {"top": {"ionisation_energy": 7.43, "electron_affinity": 1.84}, "bottom": {"ionisation_energy": 7.44, "electron_affinity": 1.85}, "gap": 5.59}}, "the_crystal's_edges": {"r²SCAN+rVV10": {"top": {"ionisation_energy": 6.7, "electron_affinity": 2.43}, "bottom": {"ionisation_energy": 6.71, "electron_affinity": 2.45}, "gap": 4.27}, "one-shot HSE06": {"top": {"ionisation_energy": 7.43, "electron_affinity": 1.98}, "bottom": {"ionisation_energy": 7.45, "electron_affinity": 2.0}, "gap": 5.45}, "HSE06": {"top": {"ionisation_energy": 7.37, "electron_affinity": 2.01}, "bottom": {"ionisation_energy": 7.37, "electron_affinity": 2.02}, "gap": 5.35}}}, "r²SCAN+rVV10_structure": {"about": "Coordinations are Hoppe's effective ones, with their weighted bond lengths. An anion's charge is Bader's, with its hydrogens'. A face's anions are those down to 1.2 Å under its outer layer of cations.", "space_group_within_0.05_A": "P1", "its_cut_leaves_two_like_faces": true, "the_crystal": {"coordination": 6.7, "bond_A": 2.134, "bader_charge_e": 2.66, "anions": ["4 O on 3 cations at 2.09 Å, -1.31 e", "4 O on 4 cations at 2.20 Å, -1.36 e"]}, "layers_of_cations_from_the_top": {"coordination": [4.8, 6.8, 7.0, 6.8, 7.0, 6.8, 4.8], "bond_A": [2.037, 2.131, 2.155, 2.132, 2.152, 2.13, 2.036], "bader_charge_e": [2.58, 2.65, 2.66, 2.67, 2.66, 2.65, 2.58]}, "spacings_between_them_A": [1.743, 1.825, 1.977, 1.963, 1.848, 1.725], "their_changes_from_the_crystal's_percent": [-11.9, -7.4, 0.0, -0.4, -6.6, -12.5], "each_face's_anions_and_any_foreign_ones_inside": {"top": ["1 O on 2 cations at 2.00 Å, -1.28 e", "3 O on 3 cations at 2.10 Å, -1.30 e"], "bottom": ["1 O on 2 cations at 2.00 Å, -1.29 e", "3 O on 3 cations at 2.10 Å, -1.30 e"]}, "cell_A": [[5.209, 0.0, 0.0], [0.0, 6.726, 0.0], [0.0, 0.0, 27.1]], "fractional_positions": {"O": "0.4863 0.1110 0.7418; 0.7439 0.6462 0.7186; 0.2684 0.6009 0.7081; 0.8937 0.3259 0.6796; 0.7729 0.9228 0.6495; 0.4008 0.2500 0.6465; 0.2470 0.8748 0.6409; 0.6188 0.6001 0.6145; 0.0942 0.4537 0.5955; 0.7433 0.1678 0.5747; 0.2588 0.1006 0.5616; 0.8608 0.8424 0.5389; 0.3641 0.6937 0.5345; 0.7519 0.4253 0.5052; 0.2434 0.3630 0.4938; 0.6230 0.0963 0.4656; 0.1269 0.9386 0.4604; 0.7366 0.6825 0.4382; 0.2512 0.6150 0.4253; 0.8925 0.3278 0.4031; 0.3693 0.1905 0.3858; 0.7510 0.9164 0.3586; 0.5886 0.5395 0.3535; 0.2250 0.8669 0.3496; 0.0980 0.4584 0.3193; 0.7293 0.1856 0.2917; 0.2528 0.1406 0.2810; 0.5160 0.6846 0.2582", "Hf": "0.5344 0.3689 0.7063; 0.0383 0.1490 0.6266; 0.5401 0.8833 0.5801; 0.0355 0.6451 0.4936; 0.5363 0.3892 0.4345; 0.0192 0.1581 0.3456; 0.5034 0.9304 0.2982", "Zr": "0.4951 0.8611 0.7023; 0.9801 0.6287 0.6533; 0.4591 0.3977 0.5651; 0.9594 0.1410 0.5057; 0.4550 0.9031 0.4199; 0.9579 0.6373 0.3725; 0.4644 0.4214 0.2926"}}, "run_times": ["a crystal's r²SCAN+rVV10 relaxation in VASP, with steps from PET-MAD, 5 runs (12 to 24 atoms): 246 to 776 s each on 16 vCPUs (AMD EPYC, Intel Xeon).", "a search of the faces with the learned potential PET-MAD, 2 runs (42 atoms): 216 to 237 s each on 16 vCPUs (AMD EPYC, Intel Xeon).", "a film's r²SCAN+rVV10 relaxation in VASP, with steps from PET-MAD (42 atoms): 580 s on 16 vCPUs (Intel Xeon).", "relaxations with the learned potential PET-MAD (42 atoms): 35 s on 8 vCPUs (AMD EPYC).", "a film's single points in VASP, in r²SCAN+rVV10, r²SCAN, PBEsol and the LDA, with Bader's charges by critic2 (42 atoms): 531 s on 16 vCPUs (AMD EPYC).", "a film's one-shot HSE06 single point in VASP, after one in r²SCAN+rVV10 (42 atoms): 471 s on 16 vCPUs (AMD EPYC).", "a film's HSE06 single point in VASP, after one in r²SCAN+rVV10 (42 atoms): 4,207 s on 32 vCPUs (AMD EPYC).", "a crystal's single points in VASP, in r²SCAN+rVV10, r²SCAN, PBEsol and the LDA, with Bader's charges by critic2 (12 atoms): 119 s on 8 vCPUs (Intel Xeon).", "a crystal's one-shot HSE06 single point in VASP, after one in r²SCAN+rVV10, 2 runs (12 atoms): 100 to 210 s each on 8 vCPUs (AMD EPYC, Intel Xeon).", "a crystal's HSE06 single point in VASP, after one in r²SCAN+rVV10 (12 atoms): 904 s on 16 vCPUs (AMD EPYC).", "a crystal's single points in VASP, in r²SCAN+rVV10, r²SCAN, PBEsol and the LDA, with Bader's charges by critic2 (12 atoms): 322 s on 16 vCPUs (AMD EPYC).", "a crystal's HSE06 single point in VASP, after one in r²SCAN+rVV10 (12 atoms): 929 s on 32 vCPUs (AMD EPYC)."]}